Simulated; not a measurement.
{"formula": "AgZnAlF6", "space_group": "P-31c", "property": "point defect", "of": {"defect": "In on Zn's site"}, "method": {"name": "HSE06 supercell at one k-point, with the atoms held where r²SCAN left them after a search in PBEsol, and corrected for its size", "program": "VASP 6.6.1, with our DFT code for the band gap and the permittivities, and pydefect 0.10.1 for the correction"}, "notes": ["Charges from +1 to −1 were calculated, in a supercell of 72 atoms whose images lie 10.2 Å apart. There, at one mean-value k-point, away from Γ, VASP relaxed eleven defect structures with PBEsol, and then, with r²SCAN, the best at each charge that the defect held. A relaxation stops, often at its first step in the second functional, once it is predicted to gain under 4 meV more in the first or 8 meV in the second, and that gain is counted. One that runs out of steps may have up to 50 meV left. The size correction (after Kumagai and Oba) uses a static permittivity of 5.9 to 6.0 by axis.", "Only the nearest neighbours are listed, so longer bonds may be left out.", "The remaining notes are on the crystal's structure and ground state.", "r²SCAN puts Cu's and Ag's filled d levels too high, so such a compound's gap is typically 1 to 2 eV too narrow, and can close."], "caution": "Some of these results are doubtful; see the notes after them.", "structure": {"cell": {"a": 5.159, "c": 10.248}, "sites": [["Ag", "2b", 0, 0, 0], ["Zn", "2c", "1/3", "2/3", 0.25], ["Al", "2d", "2/3", "1/3", 0.25], ["F", "12i", 0.0313, 0.3894, 0.6501]], "relaxed_in": "r²SCAN", "starting_structure": "a calculated one from the Alexandria database"}, "values": {"host_band_gap_eV": 4.65, "stable_charges": [1, -1], "further_charges_may_be_stable": true, "transition_levels": [{"charges": "+1/-1", "above_valence_band_eV": 3.25, "below_conduction_band_eV": 1.39}]}, "ground_state": {"method": "r²SCAN", "program": "our DFT code", "energy_above_hull_meV_per_atom": 32, "magnetic_order": "none"}, "notes_on_the_results": {"notes": ["VASP then ran HSE06 on three of the defect's structures and on the perfect cell, with the atoms held. Those are the states that were stable in r²SCAN or might become so, and the hybrid hasn't tested any other charge. The valence-band top is the perfect cell's highest level, moved by r²SCAN's step from its k-point to the true top, and the gap of 4.6 eV is HSE06's by our DFT code.", "As the Fermi level rises through the gap, the defect's charge goes from +1 to −1. (+1/−1) lies 3.25 eV above the valence-band top and 1.39 eV below the conduction-band bottom. It takes more than one electron at once, but there the charge 0 lies 0.03 eV higher, so near that a negative U isn't shown.", "Counting from the valence-band top, the study from r²SCAN's energies, in the same gap, has (+1/−1) at 3.10 eV.", "At a charge of +1, it has 6 F at 2.07 Å, where Zn had 6 F at 2.03 Å. At a charge of −1, it has 6 F at 2.39 to 2.56 Å, where Zn had 6 F at 2.03 Å, and lies 1.2 Å off the site, and 4 F atoms have moved 0.6 to 0.8 Å off their sites.", "HSE06 often makes so wide a gap too narrow, by a few tenths of an eV or, in the widest, by over 2 eV, so levels may lie further from one edge or both than is given, and one just inside the true gap may be missed."], "on_the_method": {"known_error": "Twenty donors' levels were 0.13 eV from measured ones on average, but the eight deeper than 0.1 eV were 0.3 off and the worst 1.2."}}, "run_times": {"this_property": ["Our DFT code, r²SCAN single point, 2 runs (18 atoms): 7 s (48 k-points) and 13 s (196 k-points) on 4 vCPUs (AMD EPYC).", "Our DFT code, HSE06 single point with band energies (18 atoms, 32 k-points, bands at 2 k-points): 34 s on 16 vCPUs (Intel Xeon).", "Our DFT code, r²SCAN single point with band energies (18 atoms, 108 k-points, bands at 4 k-points): 12 s on 4 vCPUs (AMD EPYC).", "Our DFT code, r²SCAN DFPT Γ-point phonons, permittivity and Born charges with their ground state (18 atoms, 48 k-points, further k-points of its own for the field's response): 45 s on 16 vCPUs (AMD EPYC).", "pydefect, finite-size charge corrections, 12 runs: 2 to 3 s each on 4 vCPUs (AMD EPYC), summing to 35 s.", "Its runs, timed or not, include those on the perfect crystal, and the semilocal search for the defect's structures."]}}